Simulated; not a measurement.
{"reaction": "[Fe(H₂O)₆]²⁺ + C₂H₄NO₂⁻ ⇌ [Fe(C₂H₄NO₂)(H₂O)₄]⁺ + 2 H₂O", "what": "Binding of C₂H₄NO₂⁻, to give Fe(II) with 1 × glycinate, at a net charge of +1", "ligand": {"name": "glycinate", "as_a_neutral_molecule": "C₂H₅NO₂", "SMILES_without_its_movable_protons,_and_with_its_donors_numbered": "[NH2:1]CC([O-:2])=[O:3]"}, "about": "An equilibrium in water at 25 °C and infinite dilution, of the sort that decides what wet etches, cleans and polishes dissolve and keep in solution. A complex here has one central atom, and is given in its lowest form found, with whatever number of bound waters that has. Ions and ligands are crossed to fill series, so many of these species would really precipitate, polymerise or react further, or form too slowly to be seen, and none of that is considered.", "series": ["Binding of C₂H₄NO₂⁻, to give M(II) with 1 × glycinate, at a net charge of +1", "Binding of L, with a charge of −1, to give Fe(II) with 1 × L, at a net charge of +1", "Binding of C₂H₄NO₂⁻, to give Fe(II) with n × glycinate, at a net charge of +2 − n"], "method": {"solvent": "There are two models of the water, both inside a continuum. The fuller one gives each solute 12 explicit outer waters, beyond any that are bound to its centre. The other has no outer waters. The continuum has no hydrogen bonds, and hydrates small or highly charged ions too weakly, so without outer waters a reaction that neutralises charge is often too favourable by many powers of ten.", "structures": "The learned potential OrbMol-v2, with a cheap continuum and corrections from DFT, searched the number of bound waters, the donors, the protons' places, the shape and the conformation. The lowest forms were then relaxed in B3LYP-D4 by PySCF, in C-PCM water with SMD's radii, with def2-SVP on H to F, def2-TZVP on heavier atoms (less the main groups' f functions), and diffuse functions on N, chalcogens and halogens. They were ranked by their free energy in ωB97M-V, the main method, less 8 kJ/mol for each bound water, which is our estimate of its gain from outer waters. The lowest was given outer waters, as were any close second and any likely form with one or two more bound waters, which may last only among outer ones. The lowest of those was then taken, by that method and the potential's vibrations, or by DFT's own where those were in doubt. It's used in every method. The model with no outer waters uses the form from which that cluster was begun, which needn't be its own lowest. Except under its clusters, a species is described below as it is with no outer waters.", "outer_waters": "The learned potential searched about 250 arrangements of the outer waters on that form, and B3LYP-D4 relaxed the whole of the likeliest cluster in which the solute keeps its protons and ligands. Its vibrations are from one-sided differences of DFT's forces, less the potential's estimate of their anharmonic error. A solute X has the chemical potential of X(H₂O)₁₂, less that of (H₂O)₁₂ at a twelfth of the liquid's concentration. One minimum so stands for the liquid's many arrangements. Bound waters may come off as it relaxes, which leaves more than 12 outer ones, and those further ones are subtracted at water's own chemical potential. The solute's conformation isn't searched again among the waters, so it may keep an inner hydrogen bond that they would really open. A free ligand, or an ion with only water's ligands, usually has the mean of two or three independent searches. Any CCSD(T) value with outer waters is ωB97M-V's, plus what CCSD(T) changes in the reaction without them, in which each proton is for this counted as H₃O⁺ less H₂O. There is none if a species has another form among the waters.", "free_energies": "All methods share the terms for nuclear motion: a rigid rotor with B3LYP-D4's unscaled harmonic vibrations, from differences of its forces, with Grimme's free-rotor entropy for modes under about 100 cm⁻¹. Small imaginary wavenumbers, which waters' nearly free turns often give, count as real. The terms include the spin's multiplicity and the symmetry number, which for a complex and its clusters is that of its donors on the nearest ideal polyhedron, halved if it's chiral and its ligand isn't. A linear complex has the whole molecule's, if that is larger. Other forms, conformers and orbital degeneracy aren't counted. Solutes are at 1 mol/L, and water is the pure liquid.", "energies": "Final energies are single points by PySCF, in the def2-TZVPD basis with density fitting, in SMD's continuum of water at 25 °C, with SMD18's radii for Br and I and at least 2 Å for each metal. Elements past Kr have def2's scalar-relativistic core potentials, and there is no other relativity, no spin–orbit coupling and no counterpoise correction. The second continuum is C-PCM, with 1.2 times the van der Waals radii (1.32 Å for H, and at least 2.4 Å for metals) and no surface tensions. The values in a vacuum are on the same structures. There most ions with two or more negative charges don't bind their last electrons, which only the basis holds in. Open shells are unrestricted. Several fillings of the centre's open shell were tried where its levels lie close.", "water": "With outer waters, a water molecule's chemical potential is the step from (H₂O)₁₂ to (H₂O)₁₃, by the means of about 16 searches of each. Without them, it's that of one molecule in the continuum, at 55.34 mol/L.", "properties": "Charges, spins and Wiberg's bond orders are of ωB97M-V's orbitals in SMD, in intrinsic atomic orbitals that are built on the free atoms' Hartree–Fock orbitals. The frontier levels are that calculation's too, where the lowest empty one is often a diffuse state, and the dipole is about the centre of mass.", "tests": "Of 464 species that were searched again with twice the starts, 13 came out over 14 kJ/mol lower with outer waters, which is 2.5 powers of ten in a constant, and 13 as much higher. The largest fall was 25 kJ/mol. Of 925 searches of outer waters on ions that had several, 1 ended over 25 kJ/mol above their middle one, or the lower of two. Such a stray is left out, but wouldn't be noticed in a complex with a ligand, which nearly always has only one. In 189 reactions with no outer waters, ωB97M-V/def2-QZVPPD was 2.9 kJ/mol from the main method on average (4.2% of their free energies' mean size). In 189 reactions with no outer waters, ωB97M-V by Psi4 was 0.9 kJ/mol from the main method on average (1.3% of their free energies' mean size).", "runs": "The runs below include those on rival forms, whose warnings needn't apply to the forms that are used."}, "results": [{"model": "with 12 outer waters", "equation": "[Fe(H₂O)₆]²⁺ + C₂H₄NO₂⁻ ⇌ [Fe(C₂H₄NO₂)(H₂O)₄]⁺ + 2 H₂O", "known_error": "Against 553 binding constants that were measured, or follow from measured constants, ωB97M-V's values with 12 outer waters were 2.5 powers of ten off on average (50% of their mean size), with a mean error of +1.8. The other methods' average misses were: PBE0-D3(BJ) 3.3, r²SCAN-D4 2.9, CCSD(T) 2.5 (on 131). Between like-charged cases that differ only in the ion or the ligand, the 2741 changes were off by 67% of their measured mean size, and 92% of the 1754 of a power of ten or more had the right sign. Within one oxidation state, the 2708 changes were off by 67% of their measured mean size, and 92% of the 1736 of a power of ten or more had the right sign. The check of ωB97M-V, whose marks were 2 powers of ten, 50% and 85%, was missed. For the 172 with a ligand that we class, like this one, as binding by two donors, the mean error was +2.3, with a standard deviation of 1.8. For the 137 with this case's charges, the mean error was +1.3, with a standard deviation of 2.0. For the 8 with this ion, the mean error was +4.6, with a standard deviation of 3.8. For the 20 with this ligand, the mean error was +0.5, with a standard deviation of 1.9.", "scatter": "Independent searches of one solute's outer waters scatter by about 6 kJ/mol, which here is a standard deviation of about 1.3 in the value.", "log₁₀ K of binding": {"ωB97M-V": 4.8, "PBE0-D3(BJ)": 5.8, "r²SCAN-D4": 4.5}, "agreement": "The 3 methods agree in sign, and span 1.3, or 27% of ωB97M-V's value. They share the structures and the model of the water, whose errors aren't in that spread."}, {"model": "with no outer waters", "equation": "[Fe(H₂O)₆]²⁺ + C₂H₄NO₂⁻ ⇌ [Fe(C₂H₄NO₂)(H₂O)₄]⁺ + 2 H₂O", "known_error": "Against 553 binding constants that were measured, or follow from measured constants, ωB97M-V's values with no outer waters were 9.3 powers of ten off on average (185% of their mean size), with a mean error of +9.3. The other methods' average misses were: PBE0-D3(BJ) 10.0, r²SCAN-D4 10.1, LC-ωPBE-D3(BJ) 10.4, CCSD(T) 9.1 (on 188). Between like-charged cases that differ only in the ion or the ligand, the 2741 changes were off by 121% of their measured mean size, and 93% of the 1754 of a power of ten or more had the right sign. Within one oxidation state, the 2708 changes were off by 120% of their measured mean size, and 93% of the 1736 of a power of ten or more had the right sign. The check of ωB97M-V, whose marks were 2 powers of ten, 50% and 85%, was missed. For the 172 with a ligand that we class, like this one, as binding by two donors, the mean error was +9.8, with a standard deviation of 4.6. For the 137 with this case's charges, the mean error was +7.7, with a standard deviation of 4.2. For the 8 with this ion, the mean error was +8.9, with a standard deviation of 8.7. For the 20 with this ligand, the mean error was +7.0, with a standard deviation of 3.0.", "log₁₀ K of binding": {"ωB97M-V": 12.4, "PBE0-D3(BJ)": 13.1, "r²SCAN-D4": 12.9, "LC-ωPBE-D3(BJ)": 13.8}, "agreement": "The 4 methods agree in sign, and span 1.4, or 11% of ωB97M-V's value. They share the structures and the model of the water, whose errors aren't in that spread.", "in_another_continuum": {"ωB97M-V in C-PCM": 16.4}}], "free_energy's_parts_kJ_per_mol": {"ωB97M-V energy in a vacuum": -758.9, "ωB97M-V SMD solvation": 696.1, "B3LYP-D4 nuclear motion, with spin and symmetry": -7.8, "total with no outer waters": -70.6, "ωB97M-V change to the model with outer waters": 43.0, "total with 12 outer waters": -27.6}, "species": [{"species": "[Fe(H₂O)₆]²⁺", "spin": "quintet", "spins_tried": ["quintet"], "ωB97M-V_⟨S²⟩": 6.005, "coordination_number": 6, "shape": "octahedral", "bonds_to_the_centre": [{"donor": "H₂O", "B3LYP-D4_lengths_Å": [2.141, 2.148, 2.154, 2.154, 2.155, 2.157], "ωB97M-V_bond_orders": [0.17, 0.17, 0.16, 0.16, 0.16, 0.16]}], "ωB97M-V_charges_e": {"Fe": 1.45, "H₂O, on average": 0.09}, "ωB97M-V_spin_on_the_centre": 3.8, "most_positive_proton": {"on": "O", "ωB97M-V_charge_e": 0.437, "B3LYP-D4_bond_length_Å": 0.971}, "ωB97M-V_levels_eV": {"highest filled": -8.986, "lowest empty": 0.289}, "ωB97M-V_dipole_D": 6.34, "ωB97M-V_SMD_solvation_energy_kJ_per_mol": -913.9, "B3LYP-D4_zero_point_energy_kJ_per_mol": 380.4, "symmetry_number": 24, "searched": {"relaxations by the learned potential": 264, "constitutions ranked by DFT": 10, "forms that DFT began to relax": 6}, "other_forms": [{"form": "[Fe(H₂O)₅]²⁺", "spin": "quintet", "shape": "trigonal bipyramidal", "donors": {"H₂O": 5}, "free_energy_above_it_with_no_outer_waters_kJ_per_mol": {"ωB97M-V": 20.1, "PBE0-D3(BJ)": 16.0, "r²SCAN-D4": 21.0, "LC-ωPBE-D3(BJ)": 14.2}}], "its_clusters_with_outer_waters": [{"hydrogen_bonds_given_to_the_outer_waters": 12, "hydrogen_bonds_taken_from_them": 2, "ωB97M-V_charge_on_them_e": 0.67, "B3LYP-D4_bonds_to_the_centre_Å": {"H₂O": [2.131, 2.146, 2.166, 2.175, 2.197, 2.209]}, "ωB97M-V_chemical_potential_less_that_with_no_outer_waters_kJ_per_mol": -25.3}, {"hydrogen_bonds_given_to_the_outer_waters": 11, "hydrogen_bonds_taken_from_them": 3, "ωB97M-V_charge_on_them_e": 0.6, "B3LYP-D4_bonds_to_the_centre_Å": {"H₂O": [2.154, 2.155, 2.157, 2.172, 2.178, 2.193]}, "ωB97M-V_chemical_potential_less_that_with_no_outer_waters_kJ_per_mol": -16.6}, {"hydrogen_bonds_given_to_the_outer_waters": 12, "hydrogen_bonds_taken_from_them": 3, "ωB97M-V_charge_on_them_e": 0.61, "B3LYP-D4_bonds_to_the_centre_Å": {"H₂O": [2.089, 2.152, 2.157, 2.18, 2.237, 2.241]}, "ωB97M-V_chemical_potential_less_that_with_no_outer_waters_kJ_per_mol": -15.1}]}, {"species": "C₂H₄NO₂⁻", "spin": "singlet", "most_positive_proton": {"on": "N", "ωB97M-V_charge_e": 0.298, "B3LYP-D4_bond_length_Å": 1.021}, "ωB97M-V_most_negative_donor's_charge_e": -0.8, "ωB97M-V_levels_eV": {"highest filled": -9.152, "lowest empty": 1.204}, "ωB97M-V_dipole_D": 8.14, "ωB97M-V_SMD_solvation_energy_kJ_per_mol": -314.9, "B3LYP-D4_zero_point_energy_kJ_per_mol": 174.2, "symmetry_number": 1, "searched": {"relaxations by the learned potential": 132, "constitutions ranked by DFT": 1, "forms that DFT began to relax": 1}, "its_clusters_with_outer_waters": [{"hydrogen_bonds_given_to_the_outer_waters": 0, "hydrogen_bonds_taken_from_them": 6, "ωB97M-V_charge_on_them_e": -0.44, "ωB97M-V_chemical_potential_less_that_with_no_outer_waters_kJ_per_mol": -21.5}, {"hydrogen_bonds_given_to_the_outer_waters": 0, "hydrogen_bonds_taken_from_them": 6, "ωB97M-V_charge_on_them_e": -0.46, "ωB97M-V_chemical_potential_less_that_with_no_outer_waters_kJ_per_mol": -17.7}, {"hydrogen_bonds_given_to_the_outer_waters": 0, "hydrogen_bonds_taken_from_them": 5, "ωB97M-V_charge_on_them_e": -0.42, "ωB97M-V_chemical_potential_less_that_with_no_outer_waters_kJ_per_mol": -10.9}]}, {"species": "[Fe(C₂H₄NO₂)(H₂O)₄]⁺", "spin": "quintet", "spins_tried": ["quintet"], "ωB97M-V_⟨S²⟩": 6.006, "coordination_number": 6, "shape": "octahedral", "opposite_each_other": ["H₂O and H₂O", "H₂O and amine N of C₂H₄NO₂", "H₂O and carboxyl O of C₂H₄NO₂"], "bonds_to_the_centre": [{"donor": "carboxyl O of C₂H₄NO₂", "B3LYP-D4_lengths_Å": [2.059], "ωB97M-V_bond_orders": [0.23]}, {"donor": "amine N of C₂H₄NO₂", "B3LYP-D4_lengths_Å": [2.198], "ωB97M-V_bond_orders": [0.19]}, {"donor": "H₂O", "B3LYP-D4_lengths_Å": [2.172, 2.177, 2.192, 2.197], "ωB97M-V_bond_orders": [0.15, 0.15, 0.14, 0.14]}], "ωB97M-V_charges_e": {"Fe": 1.41, "C₂H₄NO₂": -0.75, "H₂O, on average": 0.08}, "ωB97M-V_spin_on_the_centre": 3.78, "most_positive_proton": {"on": "O", "ωB97M-V_charge_e": 0.433, "B3LYP-D4_bond_length_Å": 0.971}, "ωB97M-V_levels_eV": {"highest filled": -8.55, "lowest empty": 0.449}, "ωB97M-V_dipole_D": 23.27, "ωB97M-V_SMD_solvation_energy_kJ_per_mol": -471.1, "B3LYP-D4_zero_point_energy_kJ_per_mol": 436.4, "symmetry_number": 1, "searched": {"relaxations by the learned potential": 528, "constitutions ranked by DFT": 91, "forms that DFT began to relax": 12}, "other_forms": [{"form": "[Fe(C₂H₄NO₂)(H₂O)₃]⁺", "spin": "quintet", "shape": "trigonal bipyramidal", "donors": {"amine N of C₂H₄NO₂": 1, "carboxyl O of C₂H₄NO₂": 1, "H₂O": 3}, "free_energy_above_it_with_no_outer_waters_kJ_per_mol": {"ωB97M-V": 14.7, "PBE0-D3(BJ)": 9.7, "r²SCAN-D4": 13.9, "LC-ωPBE-D3(BJ)": 8.8}}], "B3LYP-D4_harmonic_wavenumbers_cm⁻¹": "44 69 74 82 92 109 114 117 125 128 140 150 157 163 218 232 253 280 291 303 317 325 337 356 406 469 490 507 522 526 552 585 718 909 930 1038 1077 1157 1312 1350 1393 1432 1571 1575 1580 1583 1590 1625 3062 3118 3491 3561 3752 3755 3757 3758 3829 3831 3833 3834", "B3LYP-D4_atoms_Å": "Fe 0.000 0.000 0.000; N 1.280 1.769 0.255; C 2.079 1.924 -0.970; C 1.390 1.303 -2.189; O 0.453 0.457 -1.955; O 1.784 1.612 -3.327; H 0.685 2.588 0.395; H 1.889 1.716 1.073; H 3.032 1.385 -0.848; H 2.324 2.975 -1.192; O 1.697 -1.376 0.228; O -1.859 1.160 0.024; O -0.341 -0.317 2.126; O -1.208 -1.718 -0.552; H 2.382 -1.142 0.874; H 1.493 -2.310 0.396; H -1.916 1.917 0.629; H -2.691 0.674 0.141; H 0.449 -0.440 2.678; H -0.871 0.361 2.577; H -0.896 -2.598 -0.285; H -2.155 -1.704 -0.338", "its_clusters_with_outer_waters": [{"hydrogen_bonds_given_to_the_outer_waters": 8, "hydrogen_bonds_taken_from_them": 5, "ωB97M-V_charge_on_them_e": 0.23, "B3LYP-D4_bonds_to_the_centre_Å": {"carboxyl O of C₂H₄NO₂": [2.096], "amine N of C₂H₄NO₂": [2.2], "H₂O": [2.166, 2.173, 2.207, 2.214]}, "ωB97M-V_chemical_potential_less_that_with_no_outer_waters_kJ_per_mol": -10.7}], "the_first_cluster's_B3LYP-D4_atoms_Å": "Fe 0.000 0.000 0.000; N 1.143 1.859 -0.274; C 1.657 1.931 -1.649; C 0.894 0.999 -2.589; O 0.277 0.016 -2.078; O 0.934 1.237 -3.825; H 0.500 2.634 -0.099; H 1.902 1.953 0.401; H 2.704 1.588 -1.667; H 1.641 2.952 -2.056; O 1.808 -1.109 0.475; O -1.897 1.093 -0.329; O -0.333 0.295 2.119; O -1.160 -1.878 -0.008; H 2.018 -1.004 1.434; H 1.691 -2.071 0.300; H -2.191 1.524 0.503; H -2.602 0.476 -0.634; H 0.506 0.221 2.637; H -0.780 1.159 2.295; H -1.399 -2.113 0.921; H -2.015 -1.704 -0.476; O -1.625 3.562 -1.663; H -1.671 2.624 -1.381; H -1.103 3.590 -2.498; O -1.857 2.510 2.059; H -2.503 2.783 2.728; H -1.503 3.345 1.653; O -2.780 -1.482 -3.939; H -2.163 -0.855 -4.399; H -2.342 -2.345 -3.989; O 0.982 -3.602 -0.368; H 0.106 -3.155 -0.340; H 0.912 -4.331 0.267; O 0.839 -2.920 4.051; H -0.042 -2.727 3.652; H 0.674 -3.006 5.002; O -0.191 3.770 -4.054; H -0.798 3.772 -4.809; H 0.270 2.902 -4.101; O 4.165 0.378 4.542; H 3.940 1.037 5.218; H 4.800 0.832 3.964; O -3.341 -0.985 -1.355; H -3.169 -1.145 -2.323; H -4.252 -1.270 -1.187; O -1.457 -2.121 2.707; H -2.327 -2.148 3.133; H -1.204 -1.167 2.658; O -1.167 0.273 -5.256; H -0.366 0.562 -4.746; H -0.820 -0.115 -6.073; O 1.982 -0.583 3.150; H 2.751 -0.238 3.660; H 1.676 -1.409 3.599; O -0.935 4.675 0.707; H -1.103 4.344 -0.214; H 0.022 4.817 0.761"}], "run_times": ["a search by a learned potential (OrbMol-v2, with a cheap continuum), with single points by B3LYP-D4 in C-PCM water in PySCF, 4 runs (3 to 25 atoms): 18 to 917 s each on 8 vCPUs (AMD EPYC).", "relaxation of the likeliest forms by B3LYP-D4 in C-PCM water, in PySCF, 2 runs (19 to 22 atoms): 346 to 1,075 s each on 8 vCPUs (AMD EPYC).", "a search by a learned potential (OrbMol-v2, with a cheap continuum), with single points and forces by B3LYP-D4 in C-PCM water in PySCF, 3 runs (22 to 25 atoms): 222 to 1,438 s each on 8 vCPUs (AMD EPYC).", "relaxation of the likeliest forms by B3LYP-D4 in C-PCM water, in PySCF, 2 runs (3 to 9 atoms): 17 to 30 s each on 4 vCPUs (AMD EPYC).", "vibrations by B3LYP-D4 in C-PCM water, in PySCF, 2 runs (3 to 9 atoms): 5 to 64 s each on 4 vCPUs (AMD EPYC, Intel Xeon).", "def2-TZVPD single points in PySCF, in four functionals in SMD water, and in ωB97M-V also in C-PCM and a vacuum, 14 runs (3 to 25 atoms): 11 to 1,230 s each on 4 vCPUs (AMD EPYC, Intel Xeon).", "vibrations by B3LYP-D4 in C-PCM water, in PySCF, 5 runs (16 to 22 atoms): 232 to 621 s each on 16 vCPUs (AMD EPYC, Intel Xeon).", "a search of outer waters by a learned potential (OrbMol-v2, with a cheap continuum), 7 runs (45 to 58 atoms): 600 to 1,347 s each on 32 vCPUs (AMD EPYC, Intel Xeon).", "relaxation with outer waters by B3LYP-D4 in C-PCM water, in PySCF, 6 runs (45 to 55 atoms): 525 to 2,263 s each on 16 vCPUs (AMD EPYC, Intel Xeon).", "vibrations with outer waters by B3LYP-D4 in C-PCM water, in PySCF, 16 runs (45 to 58 atoms): 1,414 to 2,257 s each on 32 vCPUs (AMD EPYC, Intel Xeon).", "def2-TZVPD single points in PySCF, in three functionals in SMD water, 6 runs (45 to 55 atoms): 602 to 1,349 s each on 16 vCPUs (AMD EPYC, Intel Xeon).", "relaxation of the likeliest forms by B3LYP-D4 in C-PCM water, in PySCF, 3 runs (25 atoms): 286 to 2,186 s each on 16 vCPUs (AMD EPYC, Intel Xeon).", "relaxation with outer waters by B3LYP-D4 in C-PCM water, in PySCF (58 atoms): 1,280 s on 32 vCPUs (AMD EPYC).", "def2-TZVPD single points in PySCF, in three functionals in SMD water (58 atoms): 1,278 s on 32 vCPUs (AMD EPYC)."]}